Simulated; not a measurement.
{"formula": "AlF3", "space_group": "R-3c", "property": "lattice thermal conductivity", "of": {"temperature_K": 300}, "method": {"name": "the phonons' Boltzmann equation with three-phonon, four-phonon and isotope scattering, and wave-like tunnelling between branches, on forces from r²SCAN", "program": "The DFT code, phono3py 4.13 and FourPhonon 1.3, with our own scripts for the force constants", "known_error": "In our test of r²SCAN near 300 K on 44 crystals that are bonded in three dimensions, it lay typically 13% above single crystals' measured values and 50% above polycrystals', and one in ten was off by a factor of 2."}, "notes": ["The conductivity is a mean over directions, for the perfect lattice as it is at 0 K, whether or not that survives to this temperature.", "The force constants were fitted to the forces in 108 randomly displaced supercells, with Born charges found by perturbation theory with r²SCAN.", "The strongest bonds set the cubic forces' share, which says little of a loosely held atom.", "The carriers' medians are weighted by the heat that each mode carries, and that of the free path needn't be the product of the other two. These medians follow whichever modes still carry the heat, so more scattering can raise them.", "Branches are counted from the lowest at each wavevector.", "The phonons' mesh has 1,089 wavevectors, and a listed mode's share of the heat is that of all its equivalent wavevectors together. The modes nearest Γ also stand for the longer waves that the mesh misses, so their shares, and those of the lowest frequencies, depend on the mesh.", "Tunnelling between branches is in the conductivity, and is left out of the shares of the heat and of the medians. Tunnelling isn't calculated again for any figure in grains, with one isotope or without four-phonon scattering.", "The grains' walls are taken to scatter every phonon.", "Wavevectors q are in the reciprocal axes of the conventional cell.", "The remaining notes are on the crystal's structure and ground state.", "The gap of a halide in r²SCAN is typically 25 to 35% too narrow, by our tests."], "values": {"conductivity_W_per_m_K": 21, "conductivity_by_axis_W_per_m_K": {"a": 18, "b": 18, "c": 26}, "isotopically_pure_conductivity_W_per_m_K": 21, "conductivity_in_100_nm_grains_W_per_m_K": 16, "lattice_thermal_diffusivity_mm2_per_s": 7.2, "isochoric_heat_capacity_MJ_per_m3_K": 2.86, "heat_carriers": {"median_free_path_nm": 13, "median_speed_km_per_s": 3.5, "median_lifetime_ps": 4.2, "percent_of_heat_capacity_that_carries_half_the_heat": 9.4}, "frequency_below_which_heat_is_carried_cm-1": {"50%": 162, "90%": 407}, "percent_of_heat_by_frequency_cm-1": {"0 to 50": 10, "50 to 100": 18, "100 to 150": 18, "150 to 200": 15, "200 to 250": 11, "250 to 300": 7, "300 to 350": 6, "350 to 400": 5, "400 to 450": 4, "450 to 500": 2, "over 500": 5}, "percent_of_heat_by_branch": {"1": 19, "2": 18, "3": 16, "4": 6, "5": 7, "6": 5, "7 to 24": 31}, "modes_that_carry_the_most_heat": [{"branch": 2, "at": "q = (1/11, 0, 0)", "equivalent_wavevectors": 6, "frequency_cm-1": 35, "speed_km_per_s": 5.2, "lifetime_ps": 52, "percent_of_heat": 3.0}, {"branch": 3, "at": "q = (1/11, 0, 0)", "equivalent_wavevectors": 6, "frequency_cm-1": 46, "speed_km_per_s": 7.1, "lifetime_ps": 17, "percent_of_heat": 1.8}, {"branch": 3, "at": "q = (0, 0, 1/3)", "equivalent_wavevectors": 2, "frequency_cm-1": 67, "speed_km_per_s": 7.3, "lifetime_ps": 32, "percent_of_heat": 1.7}, {"branch": 1, "at": "q = (1/11, 0, 0)", "equivalent_wavevectors": 6, "frequency_cm-1": 32, "speed_km_per_s": 5.3, "lifetime_ps": 27, "percent_of_heat": 1.6}, {"branch": 2, "at": "q = (0, 1/11, 1/3)", "equivalent_wavevectors": 6, "frequency_cm-1": 51, "speed_km_per_s": 5.1, "lifetime_ps": 28, "percent_of_heat": 1.6}, {"branch": 2, "at": "q = (1/11, 1/11, 1/3)", "equivalent_wavevectors": 12, "frequency_cm-1": 71, "speed_km_per_s": 5.2, "lifetime_ps": 13, "percent_of_heat": 1.2}, {"branch": 1, "at": "q = (1/11, 1/11, 1/3)", "equivalent_wavevectors": 12, "frequency_cm-1": 60, "speed_km_per_s": 4.2, "lifetime_ps": 18, "percent_of_heat": 1.1}, {"branch": 1, "at": "q = (1/11, 0, 1/3)", "equivalent_wavevectors": 6, "frequency_cm-1": 43, "speed_km_per_s": 3.9, "lifetime_ps": 31, "percent_of_heat": 1.1}], "heat_capacity_weighted_anharmonic_linewidth_percent_of_frequency": 1.0, "cubic_forces_at_classical_thermal_displacements_percent_of_harmonic": 14, "four_phonon_percent_of_heat_carrying_phonons_scattering": 7, "tunnelling_percent_of_conductivity": 3}, "measured": ["Measured on AlF3 (phase not stated): thermal conductivity 0.31 W/(m K) (cross-plane, 0.194-0.544 um film on sapphire)."], "structure": {"cell": {"a": 4.883, "c": 12.482}, "sites": [["Al", "6b", 0, 0, 0], ["F", "18e", 0.4134, 0, 0.25]], "relaxed_in": "r²SCAN", "starting_structure": "a measured one from the Crystallography Open Database"}, "ground_state": {"method": "r²SCAN", "program": "dft", "energy_above_hull_meV_per_atom": 0, "magnetic_order": "none"}, "notes_on_the_results": {"notes": ["The conductivity would be 8% higher without four-phonon scattering, and 5% lower in the relaxation-time approximation.", "Our own correction for the longest sound waves, which phono3py's mesh samples poorly, gives 6% of the conductivity.", "A separate calculation of its harmonic spectrum, by frozen waves, found no imaginary mode at its own wavevectors."]}, "run_times": {"this_property": ["Drawing of randomly displaced supercells: 1 s on 4 vCPUs (Intel Xeon).", "r²SCAN single point, 112 runs: from 4 s (24 atoms, 12 k-points) to 18 s (40 atoms, 12 k-points) on 4 vCPUs, summing to 19 min.", "r²SCAN DFPT permittivity and Born charges with their ground state (8 atoms, 5×5×5 k-mesh): 15 s on 4 vCPUs (AMD EPYC).", "phono3py and FourPhonon, phonon Boltzmann transport with three-phonon scattering and randomly sampled four-phonon processes, after a fit of force constants to given forces (8 atoms, 1,089 three-phonon q-points): 3.0 min on 16 vCPUs (AMD EPYC).", "Together these used 2.1 vCPU-hours."]}}